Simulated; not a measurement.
{"formula": "Ag2Hf(PO4)2", "space_group": "P-3", "property": "large polarons", "method": {"name": "r²SCAN, by Fröhlich's model and Feynman's solution of it, from the band masses, the Born charges and the vibrations at Γ", "program": "dft", "known_error": "In our tests on six simple semiconductors and halides, the electrons' coupling lay within 20% of the value that follows from measurements in five (listed by Devreese, arXiv:cond-mat/0004497) and was half of it in CuCl (whose measured phonon we took from memory), and holes, edges of d or f bands and compounds of Pb, Bi or Po weren't tested."}, "notes": ["Spin–orbit coupling is left out. Where an edge is made of the levels of Hf, other than s levels, it can change that carrier's mass severalfold, and the other values change with the mass.", "Masses are in electron masses, at the polar phonons' energy from each band edge, and α is the Fröhlich coupling. The model leaves out short-range forces, which can trap a carrier whatever its α.", "Here k is in the reciprocal vectors of the cell that is given.", "The remaining notes are on the crystal's structure and ground state.", "r²SCAN puts Cu's and Ag's filled d levels too high, so such a compound's gap is typically 0.8 to 1.5 eV too narrow, and can close."], "structure": {"cell": {"a": 5.025, "c": 8.416}, "sites": [["Ag", "2d", "1/3", "2/3", 0.3482], ["Hf", "1a", 0, 0, 0], ["P", "2d", "1/3", "2/3", 0.7901], ["O", "2d", "1/3", "2/3", 0.6119], ["O", "6g", 0.0652, 0.3614, 0.8556]], "relaxed_in": "r²SCAN", "starting_structure": "a calculated one, made by putting other elements into a structure from the Materials Project or the Crystallography Open Database and relaxing it with the learned potential PET-OMat"}, "values": {"electron_frohlich_coupling": 3.58, "electron_polaron_binding_meV": 165, "electron_polaron_mass_m_e": 1.3, "hole_frohlich_coupling": null, "hole_polaron_binding_meV": null, "hole_polaron_mass_m_e": null, "mean_longitudinal_polar_phonon_meV": 44}, "ground_state": {"method": "r²SCAN", "program": "dft", "energy_above_hull_meV_per_atom": 51, "magnetic_order": "none"}, "notes_on_the_results": {"notes": ["ε∞ is 3.12 and ε₀ is 12.1, and 1/ε∞ − 1/ε₀, as a mean over directions, is 0.234. The longitudinal polar modes that screen most lie between 8 and 144 meV. One mean stands for them only roughly.", "Electrons, at Γ: the conductivity mass is 0.60, and α uses ⟨√m⟩² = 0.60. Summed over the polar modes, α is 3.58, and with a mean phonon of 44 meV the length √(ħ/2mω) is 12.0 Å. The polaron is bound by 165 meV, and its mass is 1.3.", "Holes, at M: the conductivity mass is 2.6, and α uses ⟨√m⟩² = 3.9. Summed over the polar modes, α is 9.19, and with a mean phonon of 44 meV the length √(ħ/2mω) is 4.8 Å. The polaron is bound by 516 meV, and its mass is 600. With the band's anisotropy, the coupling is taken to add to the polaron's mass as α = 11.56 would in a round band. By direction and band, the masses run from about 1.4 to 19 or more, so one mass stands for them only roughly. The polaron's binding and mass are unsure, since so strongly coupled a carrier may well trap itself and hop, which a large polaron's model doesn't describe. None of these numbers for the holes counts as a value, since in r²SCAN another valley at a point near k = (0.66, −0.33, 0.38), or a flat stretch of the band, lies within 0.05 eV of their edge, and the model leaves that out."]}, "run_times": {"this_property": ["r²SCAN DFPT Γ-point phonons, permittivity and Born charges with their ground state (13 atoms, 75 k-points, further k-points of its own for the field's response): 42 s on 16 vCPUs (Intel Xeon).", "r²SCAN single point with band energies, 3 runs (13 atoms, 75 k-points): from 11 s (bands at 31 k-points) to 25 s (bands at 77 k-points) on 4 vCPUs (Intel Xeon), summing to 48 s.", "r²SCAN single point with band energies (13 atoms, 75 k-points, bands at 189 k-points): 10 s on 16 vCPUs (Intel Xeon).", "Together these used 17 vCPU-minutes."]}}